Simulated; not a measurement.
{"formula": "Ti6Sn5", "space_group": "Immm", "property": "Mössbauer parameters", "of": {"nucleus": "119Sn"}, "method": {"name": "r²SCAN", "program": "dft", "known_error": "In our tests its isomer shifts missed 27 measured ones by 0.12 mm/s on average, and its splittings were typically a quarter off, and too large for tin(II)."}, "notes": ["The parameters are for atoms at rest. Velocities are for the γ ray of 23.87 keV. The splitting has the sign of eQVzz, for the excited level's tabulated quadrupole moment Q of −132 mb (Stone, IAEA, INDC(NDS)-0833, 2021). A site's number counts its element's sites in the structure's order.", "The hyperfine field rests on the calculated magnetic order, leaves out its orbital and dipolar parts, and isn't given as a value. At Sb in Pd₂MnSb it was 15% too large (Phys. Rev. C 13, OSTI 7362589).", "The isomer shift is against CaSnO₃ or SnO₂, from the density at the nucleus by a straight line that is fitted to the measured shifts of 27 sites. How well it ranks similar crystals hasn't been tested.", "Spin–orbit coupling is left out, which can move the gradients at and beside Sn. In our tests it moved some heavy elements' by next to nothing, and Bi's in Bi₂Se₃ by over half.", "The gradients are those of the magnetic state, whose order, uneven filling of the orbitals or slight distortion can give a site a gradient or an asymmetry that the structure's symmetry forbids.", "Where the asymmetry is near 1, the signs and Vzz's axis say little.", "The remaining notes are on the crystal's structure and ground state.", "A real form can lie above another if it is made at high pressure or temperature. DFT can also misrank two forms, as r²SCAN puts rutile above anatase, and hcp Co above bcc."], "caution": "The crystal's structure or ground state is in some doubt; see the notes after the results.", "structure": {"cell": {"a": 5.707, "b": 9.091, "c": 16.575}, "sites": [["Ti", "4e", 0.2344, 0, 0], ["Ti", "4i", 0, 0, 0.3428], ["Ti", "8k", 0.25, 0.25, 0.25], ["Ti", "8l", 0, 0.2714, 0.0859], ["Sn", "4f", 0.2547, 0.5, 0], ["Sn", "4i", 0, 0, 0.1695], ["Sn", "4j", 0.5, 0, 0.2929], ["Sn", "8l", 0, 0.3074, 0.3954]], "relaxed_in": "r²SCAN", "starting_structure": "a measured one from the Crystallography Open Database"}, "values": {"sites": {"Sn1": {"isomer_shift_mm_per_s": 1.86, "quadrupole_splitting_mm_per_s": -0.95, "Vzz_1e21_V_per_m2": 11.1, "asymmetry": 0.45, "Vzz_axis": "along a (towards a neighbouring Sn)", "contact_hyperfine_field_T": null}, "Sn2": {"isomer_shift_mm_per_s": 1.8, "quadrupole_splitting_mm_per_s": -2.04, "Vzz_1e21_V_per_m2": 24.2, "asymmetry": 0.29, "Vzz_axis": "along a", "contact_hyperfine_field_T": null}, "Sn3": {"isomer_shift_mm_per_s": 1.79, "quadrupole_splitting_mm_per_s": -1.88, "Vzz_1e21_V_per_m2": 20.0, "asymmetry": 0.93, "Vzz_axis": "along c", "contact_hyperfine_field_T": null}, "Sn4": {"isomer_shift_mm_per_s": 1.91, "quadrupole_splitting_mm_per_s": -2.2, "Vzz_1e21_V_per_m2": 26.0, "asymmetry": 0.36, "Vzz_axis": "at 68° to its shortest bond (to Ti)", "contact_hyperfine_field_T": null}}, "mean_isomer_shift_mm_per_s": 1.85}, "ground_state": {"method": "r²SCAN", "program": "dft", "energy_above_hull_meV_per_atom": 26, "magnetic_order": "antiferromagnetic", "kind_of_order_is_decided_in_this_method": false}, "notes_on_the_results": {"notes": ["At Sn1 the calculation gives a contact hyperfine field of size 0.9 T.", "At Sn2 the calculation gives a contact hyperfine field of size 2.4 T.", "At Sn3 the calculation gives a contact hyperfine field of size 1.4 T.", "At Sn4 the calculation gives a contact hyperfine field of size 5.8 to 7.2 T.", "By Löwdin's projections, Sn2's valence shell holds 1.42 s and 3.04 p electrons, of which the p orbital along the axis of Vzz holds 0.82 electrons, and the two across it 1.11 each on average; Sn3's valence shell holds 1.41 s and 3.19 p electrons, of which the p orbital along the axis of Vzz holds 0.93 electrons, and the two across it 1.13 each on average; Sn4's valence shell holds 1.46 s and 3.00 p electrons, of which the p orbital along the axis of Vzz holds 0.79 electrons, and the two across it 1.10 each on average. These counts move charge from anions to cations, so they compare only between sites with like neighbours, and to about 0.03 electron. In our tests such counts followed large changes of a gradient, but not always those of about 10%. In a few test crystals an s electron was worth about +3.6 mm/s of shift, and a p electron −0.4.", "The remaining notes are on the crystal's structure and ground state.", "The crystal lies 26 meV per atom above another structure of this formula, a measured one (COD 1528037) in space group P6_3/mmc.", "The magnetic order is undecided, since the lowest states are too close to rank with confidence. DFT often gives a metal weak moments that the real one lacks, so this one's may not be real."]}, "run_times": {"this_property": ["r²SCAN single point with electric field gradients, 2 runs (44 atoms, spin-polarised): 4.9 min (64 k-points) and 18 min (120 k-points) on 16 vCPUs (AMD EPYC).", "r²SCAN single point (44 atoms, 120 k-points, spin-polarised): 20 min on 16 vCPUs (AMD EPYC).", "Together these used 11 vCPU-hours."]}}